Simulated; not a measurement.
{"what": "The passage of one Pd atom through monolayer 1H-TaS₂ with O in place of one S of the upper face.", "series": ["Metals through monolayer 1H-TaS₂ with O in place of one S of the upper face (the metal changes)", "Pd through openings in monolayer 1H-TaS₂ (the opening changes)", "Pd through sheets with O in place of one chalcogen of the upper face (the sheet changes)"], "method": "Plane-wave PAW DFT in our DFT code, with a smooth cutoff about 540 eV, Gaussian smearing of 0.1 eV, a dipole correction and a search for lower electronic states at each minimum and top. Structures, and every value that names no other method, are from rev-vdW-DF2 on a shifted 2×2 k-mesh, at its own lattice constant. The values of r²SCAN+rVV10, RPBE are single points at those structures, and not their own minima or saddles. RPBE has no dispersion. In our tests r²SCAN+rVV10 made cells of this sheet magnetic with no guest, which is probably false and makes that method's values noisy. Each value under energies includes the change that rev-vdW-DF2 gave on a shifted 4×4 k-mesh. The periodic cell is neutral, with one guest, and the sheet free-standing, with no substrate, metal film or field. Energies are static, with no zero-point or thermal terms, and with collinear spin and no spin–orbit coupling.", "search": "The learned potential PET-MAD-S 1.6 proposed the structures: it dropped the atom on up to ten spots of each face (or of one, where they're alike) and put it at 16 random places in the sheet, all within 2.5 Å of the defect's middle, and relaxed 14 ways through, of which 3 had their minima relaxed in DFT. The minima and tops given here were then relaxed in rev-vdW-DF2, with every atom free and the cell fixed, the tops by a climbing elastic band. The atom was also dropped into the widest channel in rev-vdW-DF2 itself. The path is the lowest over all those hops, which may be joined through copies by symmetry. Hops that looked far lower than the highest weren't climbed. No path was tried on which the atom stays behind in place of one of the sheet's, so a lower route may exist.", "lab_check": "The barriers are unchecked, as we found no measured one for a metal's passage through a known opening. Against related measurements, mostly on supported sheets or bulk crystals, r²SCAN+rVV10 missed two of our marks. Taking a top under the free atom's energy plus 0.3 eV as passable, it gave 4 of 5 reported outcomes (3 of them inferred with DFT's help), but not the only one that was blocked, Au at bilayer silica. For K on graphene it gave a binding 46% (0.46 eV) stronger, and a height just over 7% lower, than those on graphite, against marks of 25% and 7%. It met our marks on 6 bond lengths in graphene's holes (1.2% off on average; 4 are EXAFS fits of N-doped carbon powders) and on adatoms' sites and magnetism (5 of 6 right, but not Co's site).", "known_errors": "The search can miss a lower path or minimum. A second one, with other random starts and twice the effort, moved 5 of 58 random cases' barriers by over 0.1 eV: one down by 0.4 eV (53%), and four up by 8 to 14%. Another learned potential led DFT to a barrier over 0.1 eV lower in 2 of 27 (by 4 to 5%), and to such a deeper minimum in 1 of 28 (by 7% of its binding). Cells about twice as large moved 10 barriers by 0.05 eV on average (1.5% of their mean, but 45% of the smallest), and their binding energies by up to 7%, though the cases that depend most on the k-mesh weren't among them. In 4 cases VASP, on the same structures, differed by up to 0.02 eV in the barrier (at most 8%) and up to 0.13 eV in the binding energy (29% of that one).", "definitions": "A minimum counts if the guest has pulled none of the sheet's atoms from its place and lies within 3.3 Å of the defect's axis, or else only where no other was found. A landing is the lowest such one that an atom dropped from that side relaxed into, which can lie within the sheet, or at which the proposed paths stopped at over 2.1 Å from the middle on that side, if the way from there has the same top. A barrier is the path's top over that landing, so it leaves out the energy to get away again afterwards. The binding energy is the free atom's and the empty sheet's, less that of the deepest minimum that counts, which needn't lie on the path. A height is over the sheet's middle plane, as that lies about the atom. The solid metal is fcc Pd.", "empty_sheet": {"cell": "Ta16O1S31", "unstrained_lattice_constant_A": 3.325, "faces_are_alike": false, "widest_straight_channel_radius_to_the_nuclei_A": 1.86, "cell_moment_muB": {"rev-vdW-DF2": 0.0, "r²SCAN+rVV10": 0.16, "RPBE": 0.0}, "work_function_of_the_upper_face_eV": 6.12, "about": "This is the lowest form that was found from starts near the plain cut. One whose atoms have hopped to other sites could be lower.", "largest_move_as_the_opening_relaxed_A": 0.2}, "free_atom_moment_muB": {"rev-vdW-DF2": 0.0, "r²SCAN+rVV10": 0.0, "RPBE": 0.0}, "outcome": "A trap lies on the path, out of which the atom has to climb about 2.8 eV in rev-vdW-DF2, more than the barrier from above.", "energies": {"barrier_from_above_eV": {"rev-vdW-DF2": 2.52, "r²SCAN+rVV10": 2.59, "RPBE": 2.69}, "barrier_from_below_eV": {"rev-vdW-DF2": 2.79, "r²SCAN+rVV10": 2.89, "RPBE": 2.94}, "binding_energy_eV": {"rev-vdW-DF2": 3.12, "r²SCAN+rVV10": 3.25, "RPBE": 2.34}, "top_over_the_free_atom_eV": {"rev-vdW-DF2": -0.33, "r²SCAN+rVV10": -0.36, "RPBE": 0.61}, "deepest_minimum_over_the_solid_metal_eV": {"rev-vdW-DF2": 0.9}, "top_over_the_solid_metal_eV": {"rev-vdW-DF2": 3.7}, "deepest_minimum_over_an_adatom_on_the_perfect_sheet_eV": {"rev-vdW-DF2": 0.01, "r²SCAN+rVV10": -0.11, "RPBE": -0.04}, "top_over_an_adatom_on_the_perfect_sheet_eV": {"rev-vdW-DF2": 2.81, "r²SCAN+rVV10": 2.78, "RPBE": 2.91}}, "agreement": {"barrier_from_above": "The 3 functionals span 0.17 eV (7% of rev-vdW-DF2's value), and agree on the sign.", "binding_energy": "The 3 functionals span 0.91 eV (29% of rev-vdW-DF2's value), and agree on the sign.", "top_over_the_free_atom": "The 3 functionals span 0.97 eV (294% of rev-vdW-DF2's value), and differ in sign."}, "landing_from_above": {"height_A": 2.83, "nearest_neighbours_A": {"S": [2.32, 2.32], "Ta": [2.83]}, "guest_hirshfeld_moment_muB": 0.0, "guest_bader_charge_e": 0.24, "largest_move_of_a_sheet_atom_A": 0.13, "cell_moment_muB": {"rev-vdW-DF2": 0.0, "r²SCAN+rVV10": 0.61, "RPBE": 0.0}, "work_function_of_the_upper_face_eV": 5.67}, "landing_from_below": {"height_A": -2.83, "nearest_neighbours_A": {"S": [2.37, 2.37, 2.38], "Ta": [2.84]}, "guest_hirshfeld_moment_muB": 0.0, "guest_bader_charge_e": 0.24, "largest_move_of_a_sheet_atom_A": 0.12, "cell_moment_muB": {"rev-vdW-DF2": 0.0, "r²SCAN+rVV10": 1.3, "RPBE": 0.58}, "work_function_of_the_upper_face_eV": 6.08}, "top_of_the_path": {"height_A": 0.43, "nearest_neighbours_A": {"S": [2.33, 2.36, 2.37], "Ta": [2.6, 2.6, 2.84, 2.98]}, "guest_hirshfeld_moment_muB": 0.0, "guest_bader_charge_e": -0.19, "sheet_bonds_opened": ["O–Ta from 2.06 to 3.80 Å", "S–Ta from 2.50 to 3.97 Å", "S–Ta from 2.48 to 4.58 Å"], "largest_move_of_a_sheet_atom_A": 1.35, "cell_moment_muB": {"rev-vdW-DF2": 0.0, "r²SCAN+rVV10": 1.8, "RPBE": 0.0}, "work_function_of_the_upper_face_eV": 5.83, "energy_of_bending_the_sheet_alone_eV": 4.14}, "path": {"about": "From above to below, in rev-vdW-DF2, without the finer mesh. Energies count from the landing from above, and the images' include the smearing's entropy.", "steps": [{"minimum_eV": 0.0, "height_A": 2.83, "nearest_neighbours_A": {"S": [2.32, 2.32], "Ta": [2.83]}}, {"hop": "not climbed, as it looked far lower than the highest"}, {"minimum_eV": 0.3, "height_A": 2.35, "nearest_neighbours_A": {"S": [2.31, 2.31], "Ta": [2.91, 2.91, 3.09]}}, {"hop": "not climbed, as it looked far lower than the highest"}, {"minimum_eV": -0.28, "height_A": 2.82, "nearest_neighbours_A": {"S": [2.38, 2.38, 2.38], "Ta": [2.83]}}, {"hop": "climbed", "top_eV": 2.54, "images_height_A": [2.82, 2.08, 1.29, 0.43, -0.43, -1.35, -1.65, -2.18, -2.83], "images_eV": [-0.29, 0.7, 1.77, 2.54, 2.39, 1.18, 0.23, -0.01, -0.27], "images_cell_moment_muB": [0, 0, 0, 0, 0, 0, 0, 0, 0]}, {"minimum_eV": -0.27, "height_A": -2.83, "nearest_neighbours_A": {"S": [2.37, 2.37, 2.38], "Ta": [2.84]}}], "crosses_this_far_from_the_axis_A": 2.2, "higher_paths_tops_eV": [2.67, 2.71]}, "structures": {"about": "Cartesian positions in Å, from rev-vdW-DF2, of the guest and of 24 of the sheet's atoms about its way.", "cell": [[13.302, 0.0, 0.0], [-6.651, 11.52, 0.0], [0.0, 0.0, 17.0]], "empty": ["Ta -1.56 0.92 -0.04", "O 0.02 -0.03 0.97", "S 0.00 0.00 -1.77", "S -1.64 2.83 1.54", "S -1.69 2.88 -1.56", "Ta 1.69 -4.79 0.03", "Ta -0.03 -1.82 -0.04", "S 1.62 -2.82 1.55", "S 1.64 -2.88 -1.55", "Ta 1.55 0.95 -0.03", "S 3.25 0.01 1.54", "S 3.32 0.02 -1.54", "Ta 0.03 3.80 -0.02", "S 1.65 2.83 1.56", "S 1.69 2.87 -1.58", "Ta 3.33 -1.94 -0.01", "S 4.98 -2.88 1.57", "S 4.99 -2.88 -1.58", "Ta 5.00 0.95 0.03", "Ta 3.31 3.86 0.02", "S -3.26 0.00 1.53", "S -3.33 0.02 -1.54", "S -1.62 -2.84 1.56", "S -1.64 -2.90 -1.58"], "landing_from_above": ["Pd 1.69 0.97 2.80", "Ta -1.56 0.97 -0.04", "O -0.10 -0.06 0.95", "S 0.01 0.01 -1.74", "S -1.67 2.83 1.58", "S -1.70 2.87 -1.60", "Ta 1.68 -4.80 0.01", "Ta 0.07 -1.85 -0.04", "S 1.62 -2.86 1.58", "S 1.64 -2.90 -1.61", "Ta 1.59 0.91 -0.03", "S 3.35 -0.04 1.54", "S 3.34 0.01 -1.53", "Ta -0.06 3.81 -0.02", "S 1.64 2.91 1.53", "S 1.68 2.88 -1.52", "Ta 3.27 -1.95 -0.02", "S 4.98 -2.89 1.54", "S 4.99 -2.88 -1.55", "Ta 5.00 1.02 0.03", "Ta 3.39 3.83 0.03", "S -3.27 0.00 1.53", "S -3.32 0.01 -1.54", "S -1.63 -2.83 1.53", "S -1.65 -2.88 -1.54"], "landing_from_below": ["Pd 1.73 1.00 -2.88", "Ta -1.55 0.97 -0.04", "O -0.02 -0.01 0.93", "S -0.10 -0.06 -1.80", "S -1.65 2.82 1.58", "S -1.71 2.87 -1.60", "Ta 1.69 -4.80 0.03", "Ta 0.07 -1.84 -0.04", "S 1.62 -2.84 1.59", "S 1.63 -2.92 -1.60", "Ta 1.57 0.90 -0.05", "S 3.27 0.00 1.51", "S 3.42 -0.02 -1.55", "Ta -0.06 3.80 -0.03", "S 1.63 2.82 1.51", "S 1.69 2.96 -1.55", "Ta 3.25 -1.96 -0.03", "S 4.98 -2.87 1.54", "S 5.00 -2.89 -1.56", "Ta 5.01 1.02 0.02", "Ta 3.38 3.83 0.03", "S -3.26 0.01 1.54", "S -3.34 0.03 -1.53", "S -1.62 -2.82 1.55", "S -1.64 -2.90 -1.53"], "top_of_the_path": ["Pd 2.51 -0.76 0.43", "Ta -1.71 1.08 0.44", "O -0.30 0.68 1.92", "S 0.16 0.11 -0.87", "S -1.86 3.10 1.79", "S -1.58 2.76 -1.37", "Ta 1.68 -4.98 -0.38", "Ta 0.08 -2.22 -0.51", "S 1.78 -2.94 1.04", "S 1.48 -3.23 -2.29", "Ta 1.25 1.38 1.21", "S 3.30 0.51 2.21", "S 3.54 -0.21 -1.62", "Ta -0.12 3.93 0.25", "S 1.61 3.50 2.13", "S 1.67 2.71 -0.92", "Ta 3.46 -2.58 -1.16", "S 4.83 -2.82 0.96", "S 5.44 -3.15 -2.17", "Ta 4.80 0.89 0.19", "Ta 3.36 3.94 0.28", "S -3.38 -0.11 1.72", "S -3.18 0.06 -1.40", "S -1.44 -2.76 1.33", "S -1.76 -2.96 -1.81"]}, "run_times": ["relaxation with rev-vdW-DF2 in our DFT code (3 atoms): 9 s on 8 vCPUs (AMD EPYC).", "starting structures, relaxed by the learned potential PET-MAD-S 1.6 (48 atoms): 43 s on 4 vCPUs (AMD EPYC).", "rev-vdW-DF2 relaxations in our DFT code, with searches for lower electronic states, 18 runs (48 to 49 atoms): 152 to 409 s each on 16 vCPUs (AMD EPYC).", "a search for resting places and paths, by the learned potential PET-MAD-S 1.6 (49 atoms): 612 s on 8 vCPUs (Intel Xeon).", "rev-vdW-DF2 climbing elastic band in our DFT code, with a search for lower electronic states at its top, 3 runs (49 atoms): 791 to 1,174 s each on 16 vCPUs (AMD EPYC, Intel Xeon).", "single points in our DFT code, with searches for lower electronic states, by rev-vdW-DF2, r²SCAN+rVV10, RPBE, 5 runs (1 to 49 atoms): 212 to 2,671 s each on 16 vCPUs (AMD EPYC).", "single points in our DFT code, with searches for lower electronic states, by rev-vdW-DF2 (48 atoms): 173 s on 16 vCPUs (AMD EPYC).", "rev-vdW-DF2 relaxation of the solid metal in our DFT code (1 atoms): 16 s on 8 vCPUs (Intel Xeon)."]}